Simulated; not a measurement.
{"formula": "C10H10F2O4S2", "space_group": "P-1", "property": "band gap under pressure", "method": {"name": "r²SCAN+rVV10, from cells of slightly less and more volume with the shape and atoms relaxed, at 0 K", "program": "dft", "known_error": "In our tests of r²SCAN on nine mostly stiff crystals without moments, the gap's dE/d ln V was on average 1.0 eV from the measured one and its dE/dP 7 meV per GPa, though a soft crystal's error per GPa can be many times that."}, "notes": ["Its molecules, chains or layers are only weakly bound to one another, so the modulus, and any slope per GPa, is rough.", "The remaining notes are on the crystal's structure and ground state.", "In a crystal of molecules, the gap in r²SCAN+rVV10 was typically 35 to 45% narrower than by G₀W₀ in our tests."], "structure": {"cell": {"a": 5.111, "b": 7.211, "c": 15.193, "alpha": 87.77, "beta": 85.11, "gamma": 79.41}, "sites": [["C", "2i", 0.0332, 0.0616, 0.3078], ["C", "2i", 0.0836, 0.1937, 0.4502], ["C", "2i", 0.1596, 0.6851, 0.5553], ["C", "2i", 0.1467, 0.9184, 0.2399], ["C", "2i", 0.1738, 0.0712, 0.3821], ["C", "2i", 0.2119, 0.816, 0.6927], ["C", "2i", 0.2406, 0.6044, 0.0958], ["C", "2i", 0.2477, 0.5401, 0.1924], ["C", "2i", 0.3094, 0.6884, 0.6271], ["C", "2i", 0.3457, 0.7877, 0.075], ["H", "2i", 0.0394, 0.617, 0.0741], ["H", "2i", 0.2006, 0.1921, 0.5065], ["H", "2i", 0.2319, 0.5877, 0.5026], ["H", "2i", 0.1831, 0.4043, 0.2032], ["H", "2i", 0.3628, 0.8807, 0.2449], ["H", "2i", 0.3543, 0.8235, 0.0044], ["H", "2i", 0.3668, 0.4914, 0.0578], ["H", "2i", 0.4465, 0.5297, 0.2154], ["H", "2i", 0.4998, 0.5953, 0.6324], ["H", "2i", 0.4594, 0.2123, 0.9006], ["O", "2i", 0.0918, 0.6446, 0.3551], ["O", "2i", 0.1408, 0.0233, 0.9039], ["O", "2i", 0.2405, 0.2895, 0.7573], ["O", "2i", 0.2249, 0.156, 0.1079], ["S", "2i", 0.0318, 0.6953, 0.2654], ["S", "2i", 0.1214, 0.9834, 0.1227], ["F", "2i", 0.3616, 0.8237, 0.7607], ["F", "2i", 0.4074, 0.9519, 0.3875]], "relaxed_in": "r²SCAN+rVV10", "starting_structure": "a measured one from the Crystallography Open Database"}, "values": {"gap_slope_with_pressure_meV_per_GPa": -129, "gap_slope_with_log_volume_eV": 1.69, "least_direct_gap_slope_with_log_volume_eV": 1.72, "hydrostatic_bulk_modulus_GPa": 13.1}, "ground_state": {"method": "r²SCAN+rVV10", "program": "dft", "energy_above_hull_meV_per_atom": 285, "band_gap_eV": 4.17, "magnetic_order": "none"}, "notes_on_the_results": {"notes": ["With 2% less and more volume (steps of 0.02 in ln V), and the shape and atoms relaxed, the pressure changes by +0.29 and −0.24 GPa, which is a bulk modulus of 13.1 GPa. Each 1% of volume changes a by 0.42%, b by 0.29% and c by 0.35%, and the angles too.", "The r²SCAN+rVV10 gap changes by −35 meV when squeezed and by +33 meV when stretched, so dE/d ln V is 1.69 eV and dE/dP is −128.9 meV per GPa.", "The least direct gap changes by −35 meV when squeezed and by +34 meV when stretched, so its dE/d ln V is 1.72 eV and its dE/dP is −131.1 meV per GPa.", "The remaining notes are on the crystal's structure and ground state.", "Its volume ends 6% smaller than in the measured structure from which it began. The calculation leaves out thermal and zero-point expansion."]}, "run_times": {"this_property": ["r²SCAN+rVV10 relaxation in a fixed cell, 11 runs (56 atoms, 80 k-points): from 24 s (4 steps) to 2.3 min (8 steps) on 16 vCPUs, summing to 13 min.", "r²SCAN+rVV10 single point with band energies, 3 runs (56 atoms, bands at 41 k-points): from 14 s (24 k-points) to 28 s (20 k-points) on 16 vCPUs (Intel Xeon), summing to 66 s.", "Together these used 3.6 vCPU-hours."]}}